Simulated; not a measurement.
{"formula": "CrV2MoO6", "space_group": "R3", "property": "dielectric response", "method": {"name": "r²SCAN+U (U = 1 eV on Cr, 1 eV on V and 2.7 eV on Mo) finite displacements for the vibrations and the Born charges, by forces and Berry phases, and HSE06 perturbation theory for the electronic permittivity, at 0 K, in its magnetic order", "program": "our DFT code", "known_error": "In our tests of this method on magnetic insulators in which HSE06 gave a value, most of them with a U, the electronic permittivity was typically 5% from the measured one (12 crystals, whose mean errors reached 10%), and the static one typically 7% (15, many measured at room temperature, whose mean errors reached 21%), but no tested crystal had a moment on a 4d or 5d metal."}, "notes": ["Perturbation theory here doesn't take r²SCAN with spin, so the electronic permittivity is HSE06's, on the same structure.", "The indices and the reflectance, at normal incidence, hold well below the gap and above the vibrations, and the polarisability is by Clausius and Mossotti's relation. A single permittivity is a mean over directions, and the single index and the reflectance follow from the mean electronic permittivity. The principal indices are listed lowest first, and the birefringence is their spread.", "Tensors have x along a and y in the plane of a and b, and a Born tensor is that of the atom at its site's listed position, with a row for each direction of the field. An element's sites are numbered in the structure's order.", "The listed frequencies are harmonic, at Γ and transverse, with each degenerate set given once. Stability away from Γ wasn't calculated.", "The static permittivity is for a cell that keeps its shape, so it leaves out any part from a piezoelectric strain.", "The remaining notes are on the crystal's structure and ground state.", "In r²SCAN+U, our DFT code puts Mo₂O₃, of which our lists have no measured sample, 0.2 eV per Mo below a mixture of Mo and MoO₂, with the metal at its fitted energy. VASP, whose U acts on other orbitals, puts it 0.1 eV above. So the energy of a reaction in which trivalent Mo changes its valence is unsure by a few tenths of an eV per Mo, which can bear on the energy above the hull.", "The gap in r²SCAN+U may be too narrow, but a U on Mo or W can also open a gap in a crystal that is really a metal.", "r²SCAN+U can choose the wrong magnetic order, or give one to a crystal that really has none."], "caution": "Some of these results are doubtful; see the notes after them.", "structure": {"cell": {"a": 5.084, "c": 14.056}, "sites": [["Cr", "3a", 0, 0, 0], ["V", "3a", 0, 0, 0.1971], ["V", "3a", 0, 0, 0.6958], ["Mo", "3a", 0, 0, 0.4992], ["O", "9b", 0.0176, 0.3495, 0.2661], ["O", "9b", 0.0423, 0.6806, 0.7618]], "relaxed_in": "r²SCAN+U (U = 1 eV on Cr, 1 eV on V and 2.7 eV on Mo)", "starting_structure": "a calculated one from the Alexandria database"}, "values": {"static_permittivity": 14.0, "electronic_permittivity": 6.43, "ionic_permittivity": 7.56, "refractive_index": 2.54, "principal_refractive_indices": [2.478, 2.478, 2.648], "birefringence": 0.169, "reflectance_below_the_gap": 0.189, "electronic_polarisability_Å3_per_formula_unit": 16.1, "static_permittivity_tensor": [[13.1, 0, 0], [0, 13.1, 0], [0, 0, 15.8]], "electronic_permittivity_tensor": [[6.14, 0, 0], [0, 6.14, 0], [0, 0, 7.01]], "born_charges_e": [{"site": "Cr", "mean": 3.36, "tensor": [[3.38, 0.01, 0], [-0.01, 3.38, 0], [0, 0, 3.31]]}, {"site": "V1", "mean": 3.74, "tensor": [[3.68, 0.63, 0], [-0.63, 3.68, 0], [0, 0, 3.86]]}, {"site": "V2", "mean": 3.99, "tensor": [[3.64, -0.28, 0], [0.28, 3.64, 0], [0, 0, 4.68]]}, {"site": "Mo", "mean": 3.1, "tensor": [[3.53, -0.18, 0], [0.18, 3.53, 0], [0, 0, 2.26]]}, {"site": "O1", "mean": -2.33, "tensor": [[-2.06, -0.3, 0.69], [-0.15, -2.69, -0.31], [0.94, -0.2, -2.23]]}, {"site": "O2", "mean": -2.4, "tensor": [[-2.63, 0.1, 0.11], [0.08, -2.1, 0.8], [0.24, 1.11, -2.47]]}], "infrared_active_frequencies_cm-1": [213, 219, 259, 277, 309, 344, 353, 367, 395, 415, 451, 477, 502, 505, 563, 587, 592, 656], "permittivity_that_each_adds": [0.02, 0.32, 0.39, 0.21, 0.11, 0.02, 0.79, 0.21, 0.11, 0.08, 0.07, 3.14, 1.53, 0.0, 0.33, 0.23, 0.0, 0.0], "other_optical_frequencies_cm-1": [], "highest_polar_longitudinal_frequency_cm-1": 701}, "ground_state": {"method": "r²SCAN+U", "program": "our DFT code", "energy_above_hull_meV_per_atom": 15, "magnetic_order": "antiferromagnetic"}, "notes_on_the_results": {"notes": ["Of the 7.56 that the ions add to the mean permittivity, 3.14 comes from the vibration at 477 cm⁻¹ (kinetic energy 81% O and 11% V), 1.53 from that at 502 cm⁻¹ (88% O) and 0.79 from that at 353 cm⁻¹ (73% O and 22% V). The lowest vibration that adds 0.1 or more is at 219 cm⁻¹ (48% Mo, 35% V and 12% O), and adds 0.32. The polar vibrations' mean frequency, weighted by what each adds and taken over inverse squares, is 399 cm⁻¹.", "The lowest optical vibration's kinetic energy is 43% Mo, 39% V and 13% Cr, and the highest one's 100% O.", "Where the gap without exact exchange is narrow or closed, as it is here, HSE06's electronic permittivity can be far off.", "For comparison, the crystal was relaxed again and calculated wholly in PBEsol, with a U of 2.8 eV on Cr, 4.38 eV on Mo and 2.4 eV on V. Its volume there is 0.9% smaller. Its gap on the k-mesh is then 1.26 eV. That gives a mean electronic permittivity of 7.55 and a static one of 14.7, with the lowest vibration at 211 cm⁻¹. That relaxation, and any run in PBEsol with phonons or Berry phases, count in this record's times, but not in its values."]}, "run_times": {"this_property": ["Our DFT code, r²SCAN+U finite-difference Γ-point phonons with their ground state (20 atoms, 108 k-points, spin-polarised): 13 min on 16 vCPUs (Intel Xeon).", "Our DFT code, r²SCAN+U single point with Berry-phase polarisation, 21 runs (20 atoms, 8×8×8 k-mesh, spin-polarised): 43 s to 10 min each on 16 vCPUs, summing to 95 min.", "Our DFT code, HSE06 single point (20 atoms, 49 k-points, spin-polarised): 5.2 min on 16 vCPUs (Intel Xeon).", "Our DFT code, HSE06 DFPT permittivity and Born charges with their ground state (20 atoms, 49 k-points, further k-points of its own for the field's response, spin-polarised): 6.0 min on 32 vCPUs (Intel Xeon).", "Our DFT code, PBEsol+U single point, 4 runs (20 atoms, spin-polarised): from 7 s (32 k-points, light settings) to 15 s (49 k-points) on 4 vCPUs (AMD EPYC), summing to 44 s.", "Our DFT code, PBEsol+U single point (20 atoms, 242 k-points, spin-polarised): 17 s on 16 vCPUs (AMD EPYC).", "Our DFT code, PBEsol+U search for the lowest filling of the orbitals, 2 runs (20 atoms, 16 k-points, spin-polarised, light settings): 7 to 48 s each on 4 vCPUs (AMD EPYC).", "Our DFT code, PBEsol+U relaxation (20 atoms, 49 k-points, spin-polarised, 6 steps): 13 s on 16 vCPUs (AMD EPYC).", "Our DFT code, PBEsol+U single point with band energies, 3 runs (20 atoms, 242 k-points, spin-polarised): from 16 s (bands at 7 k-points) to 21 s (bands at 48 k-points) on 16 vCPUs (AMD EPYC), summing to 54 s.", "Our DFT code, PBEsol+U DFPT Γ-point phonons, permittivity and Born charges with their ground state (20 atoms, 108 k-points, further k-points of its own for the field's response, spin-polarised): 5.2 min on 16 vCPUs (Intel Xeon).", "Together these used 35 vCPU-hours."]}}